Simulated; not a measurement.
{"formula": "La3Pd2Al9", "space_group": "Immm", "property": "plasma frequency and Fermi velocity", "method": {"name": "r²SCAN", "program": "The DFT code and BoltzTraP2 26.3.1", "known_error": "In our tests on 28 metals, its plasma frequencies missed the measured ones by 13% in the median and were mostly too high, most of all in the magnets Fe and FeSn, at 1.7 and 2.6 times the measured."}, "notes": ["BoltzTraP2 interpolated the bands from 350 irreducible k-points. The sums over the Fermi surface are at 300 K, without spin–orbit coupling. The plasma frequency is Drude's, unscreened. All electrons are taken to have one mean free path λ, which isn't calculated. Correlations that make electrons heavier are left out."], "structure": {"cell": {"a": 4.432, "b": 10.048, "c": 12.836}, "sites": [["La", "2a", 0, 0, 0], ["La", "4i", 0, 0, 0.3078], ["Pd", "4h", 0, 0.2116, 0.5], ["Al", "2d", 0.5, 0, 0.5], ["Al", "8l", 0, 0.2799, 0.1253], ["Al", "8l", 0, 0.3623, 0.3392]], "relaxed_in": "r²SCAN", "starting_structure": "a calculated one from the Alexandria database"}, "values": {"plasma_frequency_eV": 2.78, "rms_fermi_velocity_1e5_m_per_s": 4.21, "resistivity_times_mean_free_path_1e-16_ohm_m2": 28.6, "lowest_plasma_frequency_eV": 2.24, "highest_plasma_frequency_eV": 3.1, "resistivity_times_mean_free_path_along_best_axis_1e-16_ohm_m2": 21.8, "resistivity_times_mean_free_path_along_worst_axis_1e-16_ohm_m2": 44.3}, "ground_state": {"method": "r²SCAN", "program": "dft", "energy_above_hull_meV_per_atom": 45, "magnetic_order": "none"}, "notes_on_the_results": {"notes": ["The plasma frequency is 3.10 eV along b, 2.93 along a and 2.24 along c, with a root mean square of 2.78. On their own k-mesh, these sums have 0.34 states per eV and atom at the Fermi level.", "The resistivity times λ is 21.8 × 10⁻¹⁶ Ω m² along b, 27.3 along a and 44.3 along c, with a harmonic mean of 28.6."]}, "run_times": {"this_property": ["r²SCAN single point with band energies, 5 runs (14 atoms, 160 k-points): from 9 s (bands at 54 k-points) to 23 s (bands at 320 k-points) on 16 vCPUs (AMD EPYC), summing to 80 s.", "BoltzTraP2, band interpolation and Boltzmann transport, 3 runs (14 atoms, 6 bands): from 3 s (54 irreducible k-points) to 4 s (350 irreducible k-points) on 4 vCPUs (AMD EPYC), summing to 11 s.", "Together these used 22 vCPU-minutes."]}}